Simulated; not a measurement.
{"formula": "BaCo2Sn4O11", "space_group": "C2/c", "property": "a calculation that gave no result", "of": {"calculation": "small strains"}, "method": {"name": "small strains, for the crystal as relaxed in r²SCAN+U (U = 2.3 eV on Co)", "program": "The DFT code for the ground state"}, "notes": ["The remaining notes are on the crystal's structure and ground state.", "In our tests on oxides, the gap in r²SCAN with a U missed measured ones by 0.5 eV on average, and was about as often too wide as too narrow.", "r²SCAN+U can choose the wrong magnetic order, or give one to a crystal that really has none."], "structure": {"cell": {"a": 6.079, "b": 10.611, "c": 14.092, "beta": 89.94}, "sites": [["Ba", "4e", 0, 0.1681, 0.25], ["Co", "4c", 0.25, 0.25, 0], ["Co", "4e", 0, 0.8317, 0.25], ["Sn", "4a", 0, 0, 0], ["Sn", "4d", 0.25, 0.25, 0.5], ["Sn", "8f", 0.0079, 0.4971, 0.3538], ["O", "4e", 0, 0.6449, 0.25], ["O", "8f", 0.0042, 0.3262, 0.4188], ["O", "8f", 0.0083, 0.1636, 0.5773], ["O", "8f", 0.2209, 0.425, 0.2472], ["O", "8f", 0.2369, 0.0849, 0.0815], ["O", "8f", 0.2425, 0.0862, 0.4173]], "relaxed_in": "r²SCAN+U (U = 2.3 eV on Co)", "starting_structure": "a calculated one from the Materials Project"}, "ground_state": {"method": "r²SCAN+U", "program": "dft", "energy_above_hull_meV_per_atom": 0, "magnetic_order": "antiferromagnetic"}, "notes_on_the_results": {"notes": ["A strained cell's calculation didn't finish."]}, "run_times": {"this_calculation": ["r²SCAN+U relaxation in a fixed cell for the elastic constants, with its SCF unconverged, 7 runs (72 atoms, 30 k-points, spin-polarised): from 10 min to 35 min on 16 vCPUs, summing to 2.4 h.", "r²SCAN+U relaxation in a fixed cell for the elastic constants, 4 runs (72 atoms, 30 k-points, spin-polarised): from 2.4 h (10 steps) to 6.5 h (12 steps) on 32 vCPUs, summing to 19 h.", "r²SCAN+U relaxation in a fixed cell for the elastic constants, 4 runs (72 atoms, 30 k-points, spin-polarised): from 47 min (14 steps) to 2.0 h (17 steps) on 16 vCPUs, summing to 6.2 h.", "r²SCAN+U relaxation in a fixed cell for the elastic constants, 8 runs (72 atoms, 30 k-points, spin-polarised): from 6.7 min (8 steps) to 21 min (9 steps) on 16 vCPUs, summing to 1.7 h.", "r²SCAN+U relaxation in a fixed cell for the elastic constants, unfinished (72 atoms, 30 k-points, spin-polarised): 5.0 h on 32 vCPUs (Intel Xeon).", "Together these used 926 vCPU-hours."]}}